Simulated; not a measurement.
{"formula": "CsCeMo2O8", "space_group": "P-3m1", "property": "magnetic ground state among collinear orders", "method": {"name": "r²SCAN+U (U = 1 eV on Ce and 2.7 eV on Mo)", "program": "dft", "known_error": "On oxides and halides of Ce and uranium we have tested it on only two measured magnets, which are too few to give its error."}, "notes": ["The moments are spins alone, and a site's is that within a sphere whose radius is about 0.4 of its atom's shortest bond.", "The electrons with a U may settle in several states, and this is the lowest that a search found in this cell. The moment on Ce is the spin alone, without the orbital moment, which opposes the spin and is usually larger.", "In our tests on UO₂, CeO₂ and CeF₃, the gap in r²SCAN+U was about 1 to 3 eV too narrow (against the measured gaps in Chen and Kaltsoyannis, J. Phys. Chem. C 126, 11426, 2022; Lukens et al., Chemical Science, 2023; and Itoh et al., Journal of Luminescence, 2009)."], "caution": "Some of these results are doubtful; see the notes after them.", "values": {"magnetic_order": "ferromagnetic", "kind_of_order_is_decided_in_this_method": false, "net_moment_μB_per_formula_unit": 1.0, "magnetisation_T": 0.043, "site_moments_μB": {"Ce": 0.95}}, "structure": {"cell": {"a": 6.131, "c": 8.32}, "sites": [["Cs", "1a", 0, 0, 0], ["Ce", "1b", 0, 0, 0.5], ["Mo", "2d", "1/3", "2/3", 0.2522], ["O", "2d", "1/3", "2/3", 0.0452], ["O", "6i", 0.1746, 0.8254, 0.3219]], "relaxed_in": "r²SCAN+U (U = 1 eV on Ce and 2.7 eV on Mo)", "starting_structure": "a calculated one from the Open Quantum Materials Database"}, "ground_state": {"method": "r²SCAN+U", "program": "dft", "energy_above_hull_meV_per_atom": 32}, "notes_on_the_results": {"notes": ["The lowest orders that were compared lie within 1 meV per magnetic atom of each other, so in this method the crystal would order only below about 10 K, if at all, unless other pairs of spins couple more strongly.", "The crystal lies 32 meV per atom above another structure of this formula, one built by analogy with a form of CsNdMo₂O₈, in space group P2/c.", "The magnetic order is undecided, since the lowest states are too close to rank with confidence. One of them has opposed spins and no net moment, and the values are for another.", "This is the lowest state found from five collinear starts. With the full k-points, and relaxed only where that promised a gain, the best other state, in which the share of Ce–Ce pairs that are opposed is none at 6.13 Å and all at 8.32 Å, lies within 0.1 meV per Ce of it."]}}